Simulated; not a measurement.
{"formula": "Li6Ni5O10", "space_group": "P-1", "property": "relaxed structure and formation energy", "method": {"name": "r²SCAN+U (U = 2.4 eV on Ni)", "program": "dft", "known_error": "On oxides and halides with a U in our tests, it missed measured formation enthalpies by 0.03 eV per atom and volumes by 1% on average. Its competing phases and elements may have used any of our builds. Put on one zero, their energies agreed within 0.13 meV per atom in nine of ten, but about one magnetic run in fifty ended in another state."}, "notes": ["A learned potential took the relaxation's first steps, and DFT finished it. No distortion of lower symmetry was looked for, except any that an order of spins or orbitals brings, so the crystal may be unstable against one.", "The hull is built from a list of measured and predicted phases of these elements, in the same method. Most of those were relaxed by a learned potential and then loosely by DFT, which in a few left the potential's cell as it was.", "The energies of the metals with a U, and of O₂, F₂ and Cl₂, each have a shift that is fitted to measured formation enthalpies.", "The states at the Fermi level are averaged over about 0.1 eV.", "A label such as Li1 counts that element's sites, in the structure's order.", "The formation energy is relative to bcc Li, Ni's fitted energy and O₂'s fitted energy.", "r²SCAN+U can choose the wrong magnetic order, or give one to a crystal that really has none."], "caution": "Some of these results are doubtful; see the notes after them.", "values": {"formation_energy_eV_per_atom": -1.49, "energy_above_hull_meV_per_atom": 70, "band_gap_eV": 0.0, "states_at_fermi_level_per_eV_per_atom": 0.19, "unenhanced_sommerfeld_coefficient_mJ_per_K2_per_mol_of_atoms": 0.44, "density_g_per_cm3": 4.42, "volume_Å3_per_atom": 8.86, "magnetic_order": "ferromagnetic", "kind_of_order_is_decided_in_this_method": false, "net_moment_μB_per_formula_unit": 6.0, "dimensions_of_bonding": 3, "is_polar": false, "nearest_neighbours_Å": {"Li–O": 1.84, "Ni–O": 1.89}, "neighbours": {"Li1, Li2 and Li3": "4 O at 1.84 to 2.12 Å [LiO₄, with angles of 84 to 140°]", "Ni1": "6 O (2 at 1.89, 2 at 1.90 and 2 at 2.13 Å) [NiO₆ octahedron, uneven bonds, angles 84 to 96°]", "Ni2": "6 O at 1.98 to 2.20 Å [NiO₆ octahedron, uneven bonds, angles 82 to 101°]", "Ni3": "6 O at 1.90 to 2.17 Å [NiO₆ octahedron, uneven bonds, angles 84 to 97°]", "O1": "2 Li at 1.86 and 2.12 Å and 3 Ni (1 at 1.89, 1 at 1.98 and 1 at 2.08 Å)", "O2": "3 Li (1 at 1.84, 1 at 1.91 and 1 at 1.92 Å) and 3 Ni (1 at 1.90, 1 at 2.03 and 1 at 2.17 Å)", "O3": "3 Ni (1 at 1.91, 1 at 2.02 and 1 at 2.20 Å) and 3 Li (1 at 1.91, 1 at 2.09 and 1 at 2.10 Å)", "O4 and O5": "2 Li at 1.87 to 1.92 Å and 3 Ni at 1.90 to 2.13 Å"}, "shortest_distances_of_other_pairs_Å": {"Li–Li": 2.24, "Li–Ni": 2.51, "Ni–Ni": 2.84}, "lowest_mixture_of_other_formulas": [{"formula": "Li2NiO3", "space_group": "C2/m", "share_of_atoms": 0.571, "formation_energy_eV_per_atom": -1.604, "structure_is_from": "the Materials Project"}, {"formula": "Li2NiO2", "space_group": "P-3m1", "share_of_atoms": 0.238, "formation_energy_eV_per_atom": -1.713, "structure_is_from": "the Materials Project"}, {"formula": "NiO", "space_group": "Fm-3m", "share_of_atoms": 0.191, "formation_energy_eV_per_atom": -1.234, "structure_is_from": "the Materials Project"}], "energy_above_that_mixture_meV_per_atom": 70}, "structure": {"cell": {"a": 5.227, "b": 5.552, "c": 7.621, "alpha": 70.87, "beta": 70.13, "gamma": 66.62}, "sites": [["Li", "2i", 0.2221, 0.4244, 0.9061], ["Li", "2i", 0.2287, 0.5682, 0.2383], ["Li", "2i", 0.3328, 0.3996, 0.544], ["Ni", "1a", 0, 0, 0], ["Ni", "2i", 0.1952, 0.9893, 0.6034], ["Ni", "2i", 0.401, 0.0046, 0.1976], ["O", "2i", 0.0094, 0.7874, 0.8478], ["O", "2i", 0.161, 0.2197, 0.7749], ["O", "2i", 0.2471, 0.7722, 0.4198], ["O", "2i", 0.383, 0.2052, 0.3635], ["O", "2i", 0.426, 0.7929, 0.0355]], "relaxed_in": "r²SCAN+U (U = 2.4 eV on Ni)", "before_relaxation": {"source": "a calculated one from the Materials Project", "space_group": "P-1", "cell": {"a": 5.174, "b": 5.636, "c": 7.745, "alpha": 70.79, "beta": 70.8, "gamma": 66.91}, "sites": [["Li", "2i", 0.2191, 0.4245, 0.9062], ["Li", "2i", 0.2228, 0.5736, 0.2459], ["Li", "2i", 0.3365, 0.3947, 0.5448], ["Ni", "1a", 0, 0, 0], ["Ni", "2i", 0.1916, 0.9876, 0.6046], ["Ni", "2i", 0.4028, 0.0042, 0.1973], ["O", "2i", 0.0045, 0.7859, 0.8523], ["O", "2i", 0.17, 0.2144, 0.7757], ["O", "2i", 0.2434, 0.7681, 0.4205], ["O", "2i", 0.3852, 0.2072, 0.3582], ["O", "2i", 0.4195, 0.7963, 0.0402]]}}, "notes_on_the_results": {"notes": ["Through its 4 O, Li1 shares edges with 1 Li and 3 Ni, and corners with 3 Li (Li–O–Li 90 to 98°) and 6 Ni. Through its 4 O, Li2 shares edges with 1 Li and 3 Ni, and corners with 4 Li (Li–O–Li 92 to 106°) and 6 Ni. Through its 4 O, Li3 shares edges with 2 Li and 3 Ni, and corners with 3 Li (Li–O–Li 90 to 106°) and 6 Ni. Through their 6 O, Ni1 and Ni3 each share edges with 4 Li and 6 Ni, and corners with 6 Li. Through its 6 O, Ni2 shares edges with 3 Li and 6 Ni, and corners with 9 Li.", "The Li₂NiO₂ in the mixture lies 56 meV per atom below a measured form, which is in space group Immm (COD 1538527).", "No other structure of this formula was found to lie lower.", "The magnetic order is undecided, since the lowest states are too close to rank with confidence.", "Occupations of the d shells' natural orbitals, out of 1 for each spin, with U = 2.4 eV on Ni: Ni1, majority 1.00 × 2, 0.99 × 2, 0.60 and minority 1.00 × 3, 0.37, 0.22; Ni2, majority 1.00 × 3, 0.99, 0.88 and minority 1.00 × 3, 0.21, 0.17; Ni3, majority 1.00 × 2, 0.99, 0.98, 0.61 and minority 1.00 × 3, 0.35, 0.24.", "The electrons with a U may settle in several states, and this is the lowest that a search found in this cell.", "Its Fermi level lies about 0.2 eV below a gap of about 0.3 eV, with 1 hole between them for every 21 atoms.", "The crystal comes out as a metal with its U, which suits insulators: a U favours moments, and an order of charges or orbitals that would open a gap can be missed."]}, "run_times": {"relaxation_and_ground_state": ["The learned potential PET-OMat, first guess at the structure, which DFT may not use (21 atoms): 10 s on 4 vCPUs (Intel Xeon).", "r²SCAN+U single point, 52 runs: from 9 s (21 atoms, 60 k-points, spin-polarised) to 3.7 min (42 atoms, 320 k-points, spin-polarised) on 16 vCPUs, summing to 29 min.", "r²SCAN+U single point, 2 runs (21 atoms, 32 k-points, spin-polarised, light settings): 28 s each on 4 vCPUs (Intel Xeon).", "r²SCAN+U search for the lowest filling of the orbitals, 3 runs (21 atoms, spin-polarised, light settings): from 31 s to 1.9 min (both of those: 18 k-points) on 4 vCPUs (Intel Xeon), summing to 4.2 min.", "r²SCAN+U relaxation, 5 runs (spin-polarised): from 68 s (21 atoms, 245 k-points, 8 steps) to 12 min (42 atoms, 320 k-points, 11 steps) on 16 vCPUs (Intel Xeon), summing to 24 min.", "r²SCAN+U single point with band energies, 4 runs (21 atoms, 640 k-points, spin-polarised): from 42 s (bands at 60 k-points) to 3.7 min (bands at 329 k-points) on 16 vCPUs, summing to 7.3 min.", "Together these used 17 vCPU-hours."]}}